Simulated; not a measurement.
{"formula": "K2NaLaF6", "space_group": "P2_1/c", "property": "electric field gradients and quadrupole couplings", "method": {"name": "r²SCAN", "program": "dft", "known_error": "In our tests on 74 crystals, 83 quadrupole couplings of various elements lay typically 10% from the measured ones, and within 25% four times in five, though small ones can be far off."}, "notes": ["The gradients are for atoms at rest. Vzz is the tensor's principal value of largest size. A coupling is the size of eQVzz/h, for the isotope's tabulated quadrupole moment Q (Stone, IAEA, INDC(NDS)-0833, 2021). A site's number counts its element's sites in the structure's order.", "The remaining notes are on the crystal's structure and ground state.", "The gap of a halide in r²SCAN is typically 25 to 35% too narrow, by our tests."], "caution": "Some of these results are doubtful; see the notes after them.", "structure": {"cell": {"a": 6.224, "b": 6.39, "c": 10.675, "beta": 124.02}, "sites": [["K", "4e", 0.2257, 0.0527, 0.746], ["Na", "2a", 0, 0, 0], ["La", "2d", 0.5, 0, 0.5], ["F", "4e", 0.1498, 0.2055, 0.4462], ["F", "4e", 0.234, 0.7096, 0.4398], ["F", "4e", 0.3561, 0.0437, 0.2485]], "relaxed_in": "r²SCAN", "starting_structure": "a calculated one from the Alexandria database"}, "values": {"sites": {"K": {"Vzz_1e21_V_per_m2": -1.45, "asymmetry": 0.79, "isotope": "39K", "quadrupole_coupling_size_MHz": 2.12, "highest_NQR_line_MHz": 1.16}, "Na": {"Vzz_1e21_V_per_m2": 0.21, "asymmetry": 0.93, "Vzz_axis": "at 60° to its shortest bond (to F)", "isotope": "23Na", "quadrupole_coupling_size_MHz": 0.522, "highest_NQR_line_MHz": 0.296}, "La": {"Vzz_1e21_V_per_m2": 4.69, "asymmetry": 0.54, "isotope": "139La", "quadrupole_coupling_size_MHz": 23.4, "highest_NQR_line_MHz": 4.86}, "F1": {"Vzz_1e21_V_per_m2": -0.54, "asymmetry": 0.72}, "F2": {"Vzz_1e21_V_per_m2": -0.42, "asymmetry": 0.54}, "F3": {"Vzz_1e21_V_per_m2": 0.32, "asymmetry": 0.76}}}, "ground_state": {"method": "r²SCAN", "program": "dft", "energy_above_hull_meV_per_atom": 76, "magnetic_order": "none"}, "notes_on_the_results": {"notes": ["Where the asymmetry is near 1, Vzz's sign and axis say little."]}, "run_times": {"this_property": ["r²SCAN single point with electric field gradients (20 atoms, 120 k-points): 16 s on 16 vCPUs (Intel Xeon)."]}}